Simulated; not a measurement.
{"formula": "Sr4Ta3O10", "space_group": "I4/mmm", "property": "orbital make-up of the electronic states", "method": {"name": "r²SCAN, with Löwdin's projections of the states", "program": "our DFT code", "known_error": "In our tests on 61 crystals, our DFT code and VASP agreed within 0.05 eV on a centre and 1 point on a share nine times in ten, but another choice of orbitals often changes a share by 10 to 60% of itself, and typically moves a centre by 0.1 eV, or by 0.3 for an early metal's d and 0.7 for a metal's p."}, "notes": ["Our DFT code projects the states on free atoms' orbitals, made orthogonal by Löwdin's method, and our own script averages over energy, so counts and shares are approximate.", "A shell's centre is the mean energy of the middle 80% of its filled states, over all its element's atoms, and its marks are the means around their 10% and 90% points. Its count includes its share of the bonds, so a formally empty shell has one too.", "What a shell has below the lowest energy that is counted, as in the 2s bands of N, O and F, is left out, so its count can be short.", "Energies are from the Fermi level, and states are counted down to −12 eV. A shell may have gaps between its marks, so its centre is a mean and needn't be a level. Weight in a distant band can pull a mark far out, and the centre too.", "Densities of states are of both spins, and are converged to about 5%, except beside narrow peaks and in dips. Those at the Fermi level are averaged over about 0.1 eV, so beside a steep edge they take in its tail.", "The rest of the states lies in shells that aren't named, such as most elements' outer s, or in no orbital, as between the atoms. Most metals' empty p shells aren't projected on, so their neighbours' counts and shares take in part of that weight.", "The empty d shell of Sr is projected on for the shares, and not for the counts.", "The d shell of Sr is wide enough to take in part of the neighbours' states, so its weight at the Fermi level can be too high.", "These states are calculated without spin–orbit coupling, which would split Ta 5d."], "structure": {"cell": {"a": 4.032, "c": 28.662}, "sites": [["Sr", "4e", 0, 0, 0.2964], ["Sr", "4e", 0, 0, 0.4313], ["Ta", "2a", 0, 0, 0], ["Ta", "4e", 0, 0, 0.1407], ["O", "4c", 0, 0.5, 0], ["O", "4e", 0, 0, 0.0708], ["O", "4e", 0, 0, 0.2118], ["O", "8g", 0, 0.5, 0.1403]], "relaxed_in": "r²SCAN", "starting_structure": "a calculated one from the Open Quantum Materials Database"}, "values": {"filled_shells": {"Ta 5d": {"electrons_per_atom": 2.9, "centre_eV": -6.09, "lower_mark_eV": -9.1, "upper_mark_eV": -0.4}, "O 2p": {"electrons_per_atom": 5.1, "centre_eV": -6.75, "lower_mark_eV": -8.8, "upper_mark_eV": -5.2}}, "states_at_the_fermi_level_per_eV_per_atom": 0.23, "mean_states_per_eV_per_atom_in_ranges_from_the_fermi_level": {"−1.5 to 0 eV": 0.12, "−0.3 to 0 eV": 0.17, "0 to 0.3 eV": 0.3, "0 to 1.5 eV": 0.44}, "shares_at_the_fermi_level_percent": {"Ta 5d": 74, "O 2p": 13, "Sr 4d": 10, "the rest": 2}, "states_at_the_fermi_level_per_eV_per_atom_of_its_element": {"Sr 4d": 0.1, "Ta 5d": 0.96, "O 2p": 0.05}}, "ground_state": {"method": "r²SCAN", "program": "our DFT code", "energy_above_hull_meV_per_atom": 77, "magnetic_order": "none"}, "notes_on_the_results": {"notes": ["Within 1.5 eV of the Fermi level the density of states, per eV and atom and averaged over about 0.1 eV, is highest (0.69) at +1.15 eV. Unaveraged, it is under 0.002, as in a gap or a very light band, from about −4.74 to −1.44 eV."]}, "run_times": {"this_property": ["Our DFT code, r²SCAN single point with density of states, 2 runs (17 atoms, 9×9×9 k-mesh, 17×17×17 k-mesh for the density of states): 50 s each on 16 vCPUs (AMD EPYC).", "Of these, the runs added for the analysis of the shells (methods run: r²SCAN) used 13 vCPU-minutes.", "Of these, the runs added for the analysis of the Fermi level (methods run: r²SCAN) used 13 vCPU-minutes.", "A calculation may also rest on runs that weren't added for it."]}}